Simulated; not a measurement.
{"series": "dissociative adsorption, as the cover of the other sites changes (reaction: NH₃(g) → NH₂* + H*; crystal: Si; face: (001)-2×1; at the two atoms of one dimer (bare Ge and bare Ge))", "what_changes": "the cover of the other sites", "about": "These values are gathered from the members' own records, and the series may have further members that aren't given here. A pair of members is compared in the methods that have both. The methods disagree on it if two put it in opposite orders, each by more than any stated margin, and it's otherwise too close to tell if one is within that margin. Signs are counted likewise. A percentage is null where the mean size is within the margin. Agreement between methods doesn't show that they're right.", "quantities": [{"quantity": "the barrier from the lowest earlier minimum on the surface to the saddle, in eV", "methods_and_checks": [{"for": ["H"], "about": "Plane-wave PAW DFT on slabs in the DFT code, with no zero-point terms. A learned potential proposed the structures, r²SCAN+rVV10 converged them, and any other method is a single point on those. This sort of step missed our check against measurements. Against 3 measured activation energies of hydrides' and HCl's sticking on Si(001) and Ge(001), with zero-point terms added and the lowest of our mechanisms for each, r²SCAN+rVV10 was off by 0.33 eV on average (98% of their mean size), and too low in each. On the same structures the error was 0.26 eV (77%) in HSE06-D3(BJ), 0.21 eV (62%) in rev-vdW-DF2, 0.19 eV (57%) in RPBE. An apparent activation energy of sticking is only a rough measure of the saddle's energy from the gas. RPBE has no dispersion term, so can put a state that dispersion binds, as it does a large adsorbed molecule, far too high. The methods' agreement is therefore also counted without it. A value “on a cluster” is a hybrid's on the slab, corrected to the named method on a cluster that is cut from it, and so isn't independent of that hybrid's."}, {"for": ["none"], "about": "Plane-wave PAW DFT on slabs in the DFT code, with no zero-point terms. A learned potential proposed the structures, r²SCAN+rVV10 converged them, and any other method is a single point on those. This sort of step missed our check against measurements. Against 3 measured activation energies of hydrides' and HCl's sticking on Si(001) and Ge(001), with zero-point terms added and the lowest of our mechanisms for each, r²SCAN+rVV10 was off by 0.33 eV on average (98% of their mean size), and too low in each. On the same structures the error was 0.26 eV (77%) in HSE06-D3(BJ), 0.21 eV (62%) in rev-vdW-DF2, 0.19 eV (57%) in RPBE. An apparent activation energy of sticking is only a rough measure of the saddle's energy from the gas. RPBE has no dispersion term, so can put a state that dispersion binds, as it does a large adsorbed molecule, far too high. The methods' agreement is therefore also counted without it."}], "members": [{"member": "H", "r²SCAN+rVV10": 1.19, "CCSD(T) on a cluster": 1.31, "HSE06-D3(BJ)": 1.31, "rev-vdW-DF2": 1.22, "RPBE": 1.28, "ωB97M-V": 1.41}, {"member": "none", "note": "Its own record lists a doubt.", "r²SCAN+rVV10": 1.69, "HSE06-D3(BJ)": 1.84, "rev-vdW-DF2": 1.7, "RPBE": 1.73}], "agreement": {"margin": 0.03, "all methods but CCSD(T) on a cluster and RPBE": {"on_each_member's_sign": {"agree": 2, "disagree": 0}, "on_each_pair's_order": {"agree": 1, "disagree": 0}}, "all methods": {"on_each_member's_sign": {"agree": 2, "disagree": 0}, "on_each_pair's_order": {"agree": 1, "disagree": 0}}, "HSE06-D3(BJ) against r²SCAN+rVV10": {"on_each_member's_sign": {"agree": 2, "disagree": 0}, "on_each_pair's_order": {"agree": 1, "disagree": 0}, "mean_difference": 0.135, "mean_absolute_difference_as_percent_of_the_mean_size": 9.4, "mean_absolute_difference_in_changes_between_members_as_percent_of_their_mean_size": 6.0}, "rev-vdW-DF2 against r²SCAN+rVV10": {"on_each_member's_sign": {"agree": 2, "disagree": 0}, "on_each_pair's_order": {"agree": 1, "disagree": 0}, "mean_difference": 0.02, "mean_absolute_difference_as_percent_of_the_mean_size": 1.4, "mean_absolute_difference_in_changes_between_members_as_percent_of_their_mean_size": 4.0}, "RPBE against r²SCAN+rVV10": {"on_each_member's_sign": {"agree": 2, "disagree": 0}, "on_each_pair's_order": {"agree": 1, "disagree": 0}, "mean_difference": 0.065, "mean_absolute_difference_as_percent_of_the_mean_size": 4.5, "mean_absolute_difference_in_changes_between_members_as_percent_of_their_mean_size": 10.0}}}, {"quantity": "the largest rise on the whole way from the reactants to the products, any desorption included, in eV", "methods_and_checks": [{"for": ["H"], "about": "Plane-wave PAW DFT on slabs in the DFT code, with no zero-point terms. A learned potential proposed the structures, r²SCAN+rVV10 converged them, and any other method is a single point on those. This sort of step missed our check against measurements. Against 3 measured activation energies of hydrides' and HCl's sticking on Si(001) and Ge(001), with zero-point terms added and the lowest of our mechanisms for each, r²SCAN+rVV10 was off by 0.33 eV on average (98% of their mean size), and too low in each. On the same structures the error was 0.26 eV (77%) in HSE06-D3(BJ), 0.21 eV (62%) in rev-vdW-DF2, 0.19 eV (57%) in RPBE. An apparent activation energy of sticking is only a rough measure of the saddle's energy from the gas. RPBE has no dispersion term, so can put a state that dispersion binds, as it does a large adsorbed molecule, far too high. The methods' agreement is therefore also counted without it. A value “on a cluster” is a hybrid's on the slab, corrected to the named method on a cluster that is cut from it, and so isn't independent of that hybrid's."}, {"for": ["none"], "about": "Plane-wave PAW DFT on slabs in the DFT code, with no zero-point terms. A learned potential proposed the structures, r²SCAN+rVV10 converged them, and any other method is a single point on those. This sort of step missed our check against measurements. Against 3 measured activation energies of hydrides' and HCl's sticking on Si(001) and Ge(001), with zero-point terms added and the lowest of our mechanisms for each, r²SCAN+rVV10 was off by 0.33 eV on average (98% of their mean size), and too low in each. On the same structures the error was 0.26 eV (77%) in HSE06-D3(BJ), 0.21 eV (62%) in rev-vdW-DF2, 0.19 eV (57%) in RPBE. An apparent activation energy of sticking is only a rough measure of the saddle's energy from the gas. RPBE has no dispersion term, so can put a state that dispersion binds, as it does a large adsorbed molecule, far too high. The methods' agreement is therefore also counted without it."}], "members": [{"member": "H", "r²SCAN+rVV10": 1.19, "CCSD(T) on a cluster": 1.31, "HSE06-D3(BJ)": 1.31, "rev-vdW-DF2": 1.22, "RPBE": 1.28, "ωB97M-V": 1.41}, {"member": "none", "note": "Its own record lists a doubt.", "r²SCAN+rVV10": 1.69, "HSE06-D3(BJ)": 1.84, "rev-vdW-DF2": 1.7, "RPBE": 1.73}], "agreement": {"margin": 0.03, "all methods but CCSD(T) on a cluster and RPBE": {"on_each_member's_sign": {"agree": 2, "disagree": 0}, "on_each_pair's_order": {"agree": 1, "disagree": 0}}, "all methods": {"on_each_member's_sign": {"agree": 2, "disagree": 0}, "on_each_pair's_order": {"agree": 1, "disagree": 0}}, "HSE06-D3(BJ) against r²SCAN+rVV10": {"on_each_member's_sign": {"agree": 2, "disagree": 0}, "on_each_pair's_order": {"agree": 1, "disagree": 0}, "mean_difference": 0.135, "mean_absolute_difference_as_percent_of_the_mean_size": 9.4, "mean_absolute_difference_in_changes_between_members_as_percent_of_their_mean_size": 6.0}, "rev-vdW-DF2 against r²SCAN+rVV10": {"on_each_member's_sign": {"agree": 2, "disagree": 0}, "on_each_pair's_order": {"agree": 1, "disagree": 0}, "mean_difference": 0.02, "mean_absolute_difference_as_percent_of_the_mean_size": 1.4, "mean_absolute_difference_in_changes_between_members_as_percent_of_their_mean_size": 4.0}, "RPBE against r²SCAN+rVV10": {"on_each_member's_sign": {"agree": 2, "disagree": 0}, "on_each_pair's_order": {"agree": 1, "disagree": 0}, "mean_difference": 0.065, "mean_absolute_difference_as_percent_of_the_mean_size": 4.5, "mean_absolute_difference_in_changes_between_members_as_percent_of_their_mean_size": 10.0}}}, {"quantity": "the saddle's energy from the gas, in eV", "methods_and_checks": [{"for": ["H"], "about": "Plane-wave PAW DFT on slabs in the DFT code, with no zero-point terms. A learned potential proposed the structures, r²SCAN+rVV10 converged them, and any other method is a single point on those. This sort of step missed our check against measurements. Against 3 measured activation energies of hydrides' and HCl's sticking on Si(001) and Ge(001), with zero-point terms added and the lowest of our mechanisms for each, r²SCAN+rVV10 was off by 0.33 eV on average (98% of their mean size), and too low in each. On the same structures the error was 0.26 eV (77%) in HSE06-D3(BJ), 0.21 eV (62%) in rev-vdW-DF2, 0.19 eV (57%) in RPBE. An apparent activation energy of sticking is only a rough measure of the saddle's energy from the gas. RPBE has no dispersion term, so can put a state that dispersion binds, as it does a large adsorbed molecule, far too high. The methods' agreement is therefore also counted without it. A value “on a cluster” is a hybrid's on the slab, corrected to the named method on a cluster that is cut from it, and so isn't independent of that hybrid's."}, {"for": ["none"], "about": "Plane-wave PAW DFT on slabs in the DFT code, with no zero-point terms. A learned potential proposed the structures, r²SCAN+rVV10 converged them, and any other method is a single point on those. This sort of step missed our check against measurements. Against 3 measured activation energies of hydrides' and HCl's sticking on Si(001) and Ge(001), with zero-point terms added and the lowest of our mechanisms for each, r²SCAN+rVV10 was off by 0.33 eV on average (98% of their mean size), and too low in each. On the same structures the error was 0.26 eV (77%) in HSE06-D3(BJ), 0.21 eV (62%) in rev-vdW-DF2, 0.19 eV (57%) in RPBE. An apparent activation energy of sticking is only a rough measure of the saddle's energy from the gas. RPBE has no dispersion term, so can put a state that dispersion binds, as it does a large adsorbed molecule, far too high. The methods' agreement is therefore also counted without it."}], "members": [{"member": "H", "r²SCAN+rVV10": 0.03, "CCSD(T) on a cluster": 0.17, "HSE06-D3(BJ)": 0.15, "rev-vdW-DF2": 0.2, "RPBE": 0.6, "ωB97M-V": 0.19}, {"member": "none", "note": "Its own record lists a doubt.", "r²SCAN+rVV10": 0.08, "HSE06-D3(BJ)": 0.22, "rev-vdW-DF2": 0.27, "RPBE": 0.69}], "agreement": {"margin": 0.03, "all methods but CCSD(T) on a cluster and RPBE": {"on_each_member's_sign": {"agree": 1, "disagree": 0, "too_close_to_tell": 1}, "on_each_pair's_order": {"agree": 1, "disagree": 0}}, "all methods": {"on_each_member's_sign": {"agree": 1, "disagree": 0, "too_close_to_tell": 1}, "on_each_pair's_order": {"agree": 1, "disagree": 0}}, "HSE06-D3(BJ) against r²SCAN+rVV10": {"on_each_member's_sign": {"agree": 1, "disagree": 0, "too_close_to_tell": 1}, "on_each_pair's_order": {"agree": 1, "disagree": 0}, "mean_difference": 0.13, "mean_absolute_difference_as_percent_of_the_mean_size": 236.4, "mean_absolute_difference_in_changes_between_members_as_percent_of_their_mean_size": 40.0}, "rev-vdW-DF2 against r²SCAN+rVV10": {"on_each_member's_sign": {"agree": 1, "disagree": 0, "too_close_to_tell": 1}, "on_each_pair's_order": {"agree": 1, "disagree": 0}, "mean_difference": 0.18, "mean_absolute_difference_as_percent_of_the_mean_size": 327.3, "mean_absolute_difference_in_changes_between_members_as_percent_of_their_mean_size": 40.0}, "RPBE against r²SCAN+rVV10": {"on_each_member's_sign": {"agree": 1, "disagree": 0, "too_close_to_tell": 1}, "on_each_pair's_order": {"agree": 1, "disagree": 0}, "mean_difference": 0.59, "mean_absolute_difference_as_percent_of_the_mean_size": 1072.7, "mean_absolute_difference_in_changes_between_members_as_percent_of_their_mean_size": 80.0}}}, {"quantity": "the adsorption energy, in eV", "methods_and_checks": [{"for": ["H"], "about": "Plane-wave PAW DFT on slabs in the DFT code, with no zero-point terms. A learned potential proposed the structures, r²SCAN+rVV10 converged them, and any other method is a single point on those. This sort of step missed our check against measurements. Against 3 measured activation energies of hydrides' and HCl's sticking on Si(001) and Ge(001), with zero-point terms added and the lowest of our mechanisms for each, r²SCAN+rVV10 was off by 0.33 eV on average (98% of their mean size), and too low in each. On the same structures the error was 0.26 eV (77%) in HSE06-D3(BJ), 0.21 eV (62%) in rev-vdW-DF2, 0.19 eV (57%) in RPBE. An apparent activation energy of sticking is only a rough measure of the saddle's energy from the gas. RPBE has no dispersion term, so can put a state that dispersion binds, as it does a large adsorbed molecule, far too high. The methods' agreement is therefore also counted without it. A value “on a cluster” is a hybrid's on the slab, corrected to the named method on a cluster that is cut from it, and so isn't independent of that hybrid's."}, {"for": ["none"], "about": "Plane-wave PAW DFT on slabs in the DFT code, with no zero-point terms. A learned potential proposed the structures, r²SCAN+rVV10 converged them, and any other method is a single point on those. This sort of step missed our check against measurements. Against 3 measured activation energies of hydrides' and HCl's sticking on Si(001) and Ge(001), with zero-point terms added and the lowest of our mechanisms for each, r²SCAN+rVV10 was off by 0.33 eV on average (98% of their mean size), and too low in each. On the same structures the error was 0.26 eV (77%) in HSE06-D3(BJ), 0.21 eV (62%) in rev-vdW-DF2, 0.19 eV (57%) in RPBE. An apparent activation energy of sticking is only a rough measure of the saddle's energy from the gas. RPBE has no dispersion term, so can put a state that dispersion binds, as it does a large adsorbed molecule, far too high. The methods' agreement is therefore also counted without it."}], "members": [{"member": "H", "r²SCAN+rVV10": -1.16, "CCSD(T) on a cluster": -1.14, "HSE06-D3(BJ)": -1.16, "rev-vdW-DF2": -1.02, "RPBE": -0.68, "ωB97M-V": -1.23}, {"member": "none", "note": "Its own record lists a doubt.", "r²SCAN+rVV10": -1.62, "HSE06-D3(BJ)": -1.62, "rev-vdW-DF2": -1.43, "RPBE": -1.04}], "agreement": {"margin": 0.03, "all methods but CCSD(T) on a cluster and RPBE": {"on_each_member's_sign": {"agree": 2, "disagree": 0}, "on_each_pair's_order": {"agree": 1, "disagree": 0}}, "all methods": {"on_each_member's_sign": {"agree": 2, "disagree": 0}, "on_each_pair's_order": {"agree": 1, "disagree": 0}}, "HSE06-D3(BJ) against r²SCAN+rVV10": {"on_each_member's_sign": {"agree": 2, "disagree": 0}, "on_each_pair's_order": {"agree": 1, "disagree": 0}, "mean_difference": 0.0, "mean_absolute_difference_as_percent_of_the_mean_size": 0.0, "mean_absolute_difference_in_changes_between_members_as_percent_of_their_mean_size": 0.0}, "rev-vdW-DF2 against r²SCAN+rVV10": {"on_each_member's_sign": {"agree": 2, "disagree": 0}, "on_each_pair's_order": {"agree": 1, "disagree": 0}, "mean_difference": 0.165, "mean_absolute_difference_as_percent_of_the_mean_size": 11.9, "mean_absolute_difference_in_changes_between_members_as_percent_of_their_mean_size": 10.9}, "RPBE against r²SCAN+rVV10": {"on_each_member's_sign": {"agree": 2, "disagree": 0}, "on_each_pair's_order": {"agree": 1, "disagree": 0}, "mean_difference": 0.53, "mean_absolute_difference_as_percent_of_the_mean_size": 38.1, "mean_absolute_difference_in_changes_between_members_as_percent_of_their_mean_size": 21.7}}}, {"quantity": "the reaction energy, in eV", "methods_and_checks": [{"for": ["H"], "about": "Plane-wave PAW DFT on slabs in the DFT code, with no zero-point terms. A learned potential proposed the structures, r²SCAN+rVV10 converged them, and any other method is a single point on those. This sort of step missed our check against measurements. Against 3 measured activation energies of hydrides' and HCl's sticking on Si(001) and Ge(001), with zero-point terms added and the lowest of our mechanisms for each, r²SCAN+rVV10 was off by 0.33 eV on average (98% of their mean size), and too low in each. On the same structures the error was 0.26 eV (77%) in HSE06-D3(BJ), 0.21 eV (62%) in rev-vdW-DF2, 0.19 eV (57%) in RPBE. An apparent activation energy of sticking is only a rough measure of the saddle's energy from the gas. RPBE has no dispersion term, so can put a state that dispersion binds, as it does a large adsorbed molecule, far too high. The methods' agreement is therefore also counted without it. A value “on a cluster” is a hybrid's on the slab, corrected to the named method on a cluster that is cut from it, and so isn't independent of that hybrid's."}, {"for": ["none"], "about": "Plane-wave PAW DFT on slabs in the DFT code, with no zero-point terms. A learned potential proposed the structures, r²SCAN+rVV10 converged them, and any other method is a single point on those. This sort of step missed our check against measurements. Against 3 measured activation energies of hydrides' and HCl's sticking on Si(001) and Ge(001), with zero-point terms added and the lowest of our mechanisms for each, r²SCAN+rVV10 was off by 0.33 eV on average (98% of their mean size), and too low in each. On the same structures the error was 0.26 eV (77%) in HSE06-D3(BJ), 0.21 eV (62%) in rev-vdW-DF2, 0.19 eV (57%) in RPBE. An apparent activation energy of sticking is only a rough measure of the saddle's energy from the gas. RPBE has no dispersion term, so can put a state that dispersion binds, as it does a large adsorbed molecule, far too high. The methods' agreement is therefore also counted without it."}], "members": [{"member": "H", "r²SCAN+rVV10": -1.31, "HSE06-D3(BJ)": -1.24, "rev-vdW-DF2": -0.99, "RPBE": -0.66, "ωB97M-V": -1.4}, {"member": "none", "note": "Its own record lists a doubt.", "r²SCAN+rVV10": -1.09, "HSE06-D3(BJ)": -1.0, "rev-vdW-DF2": -0.76, "RPBE": -0.41}], "agreement": {"margin": 0.03, "all methods but RPBE": {"on_each_member's_sign": {"agree": 2, "disagree": 0}, "on_each_pair's_order": {"agree": 1, "disagree": 0}}, "all methods": {"on_each_member's_sign": {"agree": 2, "disagree": 0}, "on_each_pair's_order": {"agree": 1, "disagree": 0}}, "HSE06-D3(BJ) against r²SCAN+rVV10": {"on_each_member's_sign": {"agree": 2, "disagree": 0}, "on_each_pair's_order": {"agree": 1, "disagree": 0}, "mean_difference": 0.08, "mean_absolute_difference_as_percent_of_the_mean_size": 6.7, "mean_absolute_difference_in_changes_between_members_as_percent_of_their_mean_size": 9.1}, "rev-vdW-DF2 against r²SCAN+rVV10": {"on_each_member's_sign": {"agree": 2, "disagree": 0}, "on_each_pair's_order": {"agree": 1, "disagree": 0}, "mean_difference": 0.325, "mean_absolute_difference_as_percent_of_the_mean_size": 27.1, "mean_absolute_difference_in_changes_between_members_as_percent_of_their_mean_size": 4.5}, "RPBE against r²SCAN+rVV10": {"on_each_member's_sign": {"agree": 2, "disagree": 0}, "on_each_pair's_order": {"agree": 1, "disagree": 0}, "mean_difference": 0.665, "mean_absolute_difference_as_percent_of_the_mean_size": 55.4, "mean_absolute_difference_in_changes_between_members_as_percent_of_their_mean_size": 13.6}}}]}